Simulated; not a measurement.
{"series": "Ions by the loss of F from TiF₃₋ₙ(NMe2)ₙ, in the gas", "what_changes": "the number of F ligands that NMe2 replaces, n", "about": "These values are gathered from the members' own records, and the series may have further members that aren't given here. A pair of members is compared in the methods that have both. The methods disagree on it if two put it in opposite orders, each by more than any stated margin, and it's otherwise too close to tell if one is within that margin. Signs are counted likewise. A percentage is null where the mean size is within the margin. Agreement between methods doesn't show that they're right.", "quantities": [{"quantity": "the threshold at 0 K of dissociative attachment, with the electron on what is lost, in eV", "methods_and_checks": ["A threshold is the least energy that an electron has to bring for the parts at rest, with no barrier or resonance calculated, and a negative one means that the step gives out energy. Single points in PySCF, in a triple-zeta basis with diffuse functions (quadruple zeta for CCSD(T)), on ωB97X-D3(BJ) structures, with a shared spin–orbit shift and, unless the value is vertical, zero-point energy. A member may never have been made. Each ion has the lowest form that any start reached. Other isomers weren't searched for, and may lie lower. Thresholds of attachment aren't checked against measurements."], "members": [{"member": "e⁻ + TiF3 → TiF2 + F⁻", "ωB97M-V": 2.95, "PBE0-D3(BJ)": 2.99, "r²SCAN-D4": 3.17, "B2GP-PLYP-D3(BJ)": 2.96, "CCSD(T)": 3.13}, {"member": "e⁻ + TiF2(NMe2) → TiF(NMe2) + F⁻", "ωB97M-V": 3.2, "PBE0-D3(BJ)": 3.19, "r²SCAN-D4": 3.33, "B2GP-PLYP-D3(BJ)": 3.21, "CCSD(T)": 3.36}], "agreement": {"margin": 0.05, "all methods": {"on_each_member's_sign": {"agree": 2, "disagree": 0}, "on_each_pair's_order": {"agree": 1, "disagree": 0}}, "PBE0-D3(BJ) against ωB97M-V": {"on_each_member's_sign": {"agree": 2, "disagree": 0}, "on_each_pair's_order": {"agree": 1, "disagree": 0}, "mean_difference": 0.015, "mean_absolute_difference_as_percent_of_the_mean_size": 0.8, "mean_absolute_difference_in_changes_between_members_as_percent_of_their_mean_size": 20.0}, "r²SCAN-D4 against ωB97M-V": {"on_each_member's_sign": {"agree": 2, "disagree": 0}, "on_each_pair's_order": {"agree": 1, "disagree": 0}, "mean_difference": 0.175, "mean_absolute_difference_as_percent_of_the_mean_size": 5.7, "mean_absolute_difference_in_changes_between_members_as_percent_of_their_mean_size": 36.0}, "B2GP-PLYP-D3(BJ) against ωB97M-V": {"on_each_member's_sign": {"agree": 2, "disagree": 0}, "on_each_pair's_order": {"agree": 1, "disagree": 0}, "mean_difference": 0.01, "mean_absolute_difference_as_percent_of_the_mean_size": 0.3, "mean_absolute_difference_in_changes_between_members_as_percent_of_their_mean_size": 0.0}, "CCSD(T) against ωB97M-V": {"on_each_member's_sign": {"agree": 2, "disagree": 0}, "on_each_pair's_order": {"agree": 1, "disagree": 0}, "mean_difference": 0.17, "mean_absolute_difference_as_percent_of_the_mean_size": 5.5, "mean_absolute_difference_in_changes_between_members_as_percent_of_their_mean_size": 8.0}}}, {"quantity": "the threshold at 0 K of dissociative ionisation, in eV", "methods_and_checks": ["A threshold is the least energy that an electron has to bring for the parts at rest, with no barrier or resonance calculated, and a negative one means that the step gives out energy. Single points in PySCF, in a triple-zeta basis with diffuse functions (quadruple zeta for CCSD(T)), on ωB97X-D3(BJ) structures, with a shared spin–orbit shift and, unless the value is vertical, zero-point energy. A member may never have been made. Each ion has the lowest form that any start reached. Other isomers weren't searched for, and may lie lower. The check that follows covers only the members that are marked as within it. On 16 measured thresholds of dissociative ionisation (of halomethanes, three hydrides and three carbonyls), ωB97M-V is off by a mean of 0.25 eV (2.1%), which passes the limit of 3% that was set beforehand, as do its trends."], "members": [{"member": "e⁻ + TiF3 → TiF2⁺ + F + 2 e⁻", "ωB97M-V": 14.13, "PBE0-D3(BJ)": 14.1, "r²SCAN-D4": 14.33, "B2GP-PLYP-D3(BJ)": 14.2, "CCSD(T)": 14.35}, {"member": "e⁻ + TiF2(NMe2) → TiF(NMe2)⁺ + F + 2 e⁻", "ωB97M-V": 13.03, "PBE0-D3(BJ)": 12.93, "r²SCAN-D4": 13.17, "B2GP-PLYP-D3(BJ)": 13.04, "CCSD(T)": 13.23}], "agreement": {"margin": 0.05, "all methods": {"on_each_member's_sign": {"agree": 2, "disagree": 0}, "on_each_pair's_order": {"agree": 1, "disagree": 0}}, "PBE0-D3(BJ) against ωB97M-V": {"on_each_member's_sign": {"agree": 2, "disagree": 0}, "on_each_pair's_order": {"agree": 1, "disagree": 0}, "mean_difference": -0.065, "mean_absolute_difference_as_percent_of_the_mean_size": 0.5, "mean_absolute_difference_in_changes_between_members_as_percent_of_their_mean_size": 6.4}, "r²SCAN-D4 against ωB97M-V": {"on_each_member's_sign": {"agree": 2, "disagree": 0}, "on_each_pair's_order": {"agree": 1, "disagree": 0}, "mean_difference": 0.17, "mean_absolute_difference_as_percent_of_the_mean_size": 1.3, "mean_absolute_difference_in_changes_between_members_as_percent_of_their_mean_size": 5.5}, "B2GP-PLYP-D3(BJ) against ωB97M-V": {"on_each_member's_sign": {"agree": 2, "disagree": 0}, "on_each_pair's_order": {"agree": 1, "disagree": 0}, "mean_difference": 0.04, "mean_absolute_difference_as_percent_of_the_mean_size": 0.3, "mean_absolute_difference_in_changes_between_members_as_percent_of_their_mean_size": 5.5}, "CCSD(T) against ωB97M-V": {"on_each_member's_sign": {"agree": 2, "disagree": 0}, "on_each_pair's_order": {"agree": 1, "disagree": 0}, "mean_difference": 0.21, "mean_absolute_difference_as_percent_of_the_mean_size": 1.5, "mean_absolute_difference_in_changes_between_members_as_percent_of_their_mean_size": 1.8}}}, {"quantity": "the threshold at 0 K of dissociative attachment, with the electron on what remains, in eV", "methods_and_checks": ["A threshold is the least energy that an electron has to bring for the parts at rest, with no barrier or resonance calculated, and a negative one means that the step gives out energy. Single points in PySCF, in a triple-zeta basis with diffuse functions (quadruple zeta for CCSD(T)), on ωB97X-D3(BJ) structures, with a shared spin–orbit shift and, unless the value is vertical, zero-point energy. A member may never have been made. Each ion has the lowest form that any start reached. Other isomers weren't searched for, and may lie lower. Thresholds of attachment aren't checked against measurements."], "members": [{"member": "e⁻ + TiF3 → TiF2⁻ + F", "ωB97M-V": 5.22, "PBE0-D3(BJ)": 5.37, "r²SCAN-D4": 5.62, "B2GP-PLYP-D3(BJ)": 5.32, "CCSD(T)": 5.37}, {"member": "e⁻ + TiF2(NMe2) → TiF(NMe2)⁻ + F", "note": "In the reference determinant of CCSD(T), TiF(NMe2)⁻ is a mixture of spins (⟨S²⟩ is 0.99, against 0.75 for a pure doublet), which makes CCSD(T) and B2GP-PLYP-D3(BJ) less sure.", "ωB97M-V": 5.89, "PBE0-D3(BJ)": 5.95, "r²SCAN-D4": 6.2, "B2GP-PLYP-D3(BJ)": 6.12, "CCSD(T)": 6.0}], "agreement": {"margin": 0.05, "all methods": {"on_each_member's_sign": {"agree": 2, "disagree": 0}, "on_each_pair's_order": {"agree": 1, "disagree": 0}}, "PBE0-D3(BJ) against ωB97M-V": {"on_each_member's_sign": {"agree": 2, "disagree": 0}, "on_each_pair's_order": {"agree": 1, "disagree": 0}, "mean_difference": 0.105, "mean_absolute_difference_as_percent_of_the_mean_size": 1.9, "mean_absolute_difference_in_changes_between_members_as_percent_of_their_mean_size": 13.4}, "r²SCAN-D4 against ωB97M-V": {"on_each_member's_sign": {"agree": 2, "disagree": 0}, "on_each_pair's_order": {"agree": 1, "disagree": 0}, "mean_difference": 0.355, "mean_absolute_difference_as_percent_of_the_mean_size": 6.4, "mean_absolute_difference_in_changes_between_members_as_percent_of_their_mean_size": 13.4}, "B2GP-PLYP-D3(BJ) against ωB97M-V": {"on_each_member's_sign": {"agree": 2, "disagree": 0}, "on_each_pair's_order": {"agree": 1, "disagree": 0}, "mean_difference": 0.165, "mean_absolute_difference_as_percent_of_the_mean_size": 3.0, "mean_absolute_difference_in_changes_between_members_as_percent_of_their_mean_size": 19.4}, "CCSD(T) against ωB97M-V": {"on_each_member's_sign": {"agree": 2, "disagree": 0}, "on_each_pair's_order": {"agree": 1, "disagree": 0}, "mean_difference": 0.13, "mean_absolute_difference_as_percent_of_the_mean_size": 2.3, "mean_absolute_difference_in_changes_between_members_as_percent_of_their_mean_size": 6.0}}}]}